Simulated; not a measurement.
{"formula": "YbAu3Al7", "space_group": "R-3c", "property": "plasma frequency and Fermi velocity", "method": {"name": "r²SCAN", "program": "The DFT code and BoltzTraP2 26.3.1", "known_error": "In our tests on 28 metals, its plasma frequencies missed the measured ones by 13% in the median and were mostly too high, most of all in the magnets Fe and FeSn, at 1.7 and 2.6 times the measured."}, "notes": ["These are the figures of the magnetic order that is given, and can change much with that order.", "The remaining notes are on the crystal's structure and ground state.", "r²SCAN binds trivalent Yb too weakly, by about 0.6 eV for each Yb atom beyond its usual error, and divalent YbCl₂ by 0.4, in our tests against measurement. It also puts Yb's filled 4f levels too high, which narrows the gap of a compound of divalent Yb or closes it."], "caution": "Some of these results are doubtful; see the notes after them.", "structure": {"cell": {"a": 8.033, "c": 21.094}, "sites": [["Yb", "6b", 0, 0, 0], ["Au", "18e", 0.3251, 0, 0.25], ["Al", "6a", 0, 0, 0.25], ["Al", "36f", 0.0103, 0.2056, 0.1373]], "relaxed_in": "r²SCAN", "starting_structure": "a measured one from the Crystallography Open Database"}, "values": {"plasma_frequency_eV": null, "rms_fermi_velocity_1e5_m_per_s": null, "resistivity_times_mean_free_path_1e-16_ohm_m2": null}, "ground_state": {"method": "r²SCAN", "program": "dft", "energy_above_hull_meV_per_atom": 10, "magnetic_order": "antiferromagnetic", "kind_of_order_is_decided_in_this_method": false}, "notes_on_the_results": {"notes": ["The sums over the Fermi surface are at 300 K, without spin–orbit coupling. The plasma frequency is Drude's, unscreened. All electrons are taken to have one mean free path λ, which isn't calculated. Correlations that make electrons heavier are left out. The figures below failed a check, so they are only a guide, and aren't given as values.", "The plasma frequency is 3.10 eV in the ab plane and 2.18 along c, with a root mean square of 2.82. The root-mean-square velocity is 2.85 × 10⁵ m/s. On their own k-mesh, these sums have 0.67 states per eV and atom at the Fermi level.", "The resistivity times λ is 19.5 × 10⁻¹⁶ Ω m² in the ab plane and 33.8 along c, with a harmonic mean of 22.7.", "These figures aren't quite converged: between the two densest k-meshes that were used, the lowest, the middle and the highest plasma frequency differ by 0.10, 0.18 and 0.14 eV, and their root mean square by 5%.", "These figures fail our check of the slopes at some points, where the interpolated ones are about 9% too shallow.", "The remaining notes are on the crystal's structure and ground state.", "The magnetic order is undecided, since the lowest states are too close to rank with confidence. DFT often gives a metal weak moments that the real one lacks, so this one's may not be real.", "Spin–orbit coupling takes the ground state's density of states at the Fermi level from 0.57 to 0.81 per eV per atom. So large a change may come from a sharp peak, and is then unreliable."]}, "run_times": {"this_property": ["r²SCAN single point with band energies, 28 runs (44 atoms, 108 k-points, spin-polarised): from 5.7 min (bands at 33 k-points) to 15 min (bands at 325 k-points) on 16 vCPUs (AMD EPYC), summing to 5.8 h.", "BoltzTraP2, band interpolation and Boltzmann transport, 5 runs (44 atoms): from 6 s (38 bands, 224 irreducible k-points) to 22 s (40 bands, 1,513 irreducible k-points) on 4 vCPUs, summing to 56 s.", "BoltzTraP2, band interpolation and Boltzmann transport (44 atoms, 40 bands, 4,225 irreducible k-points): 1.7 min on 32 vCPUs (AMD EPYC).", "Together these used 94 vCPU-hours."]}}